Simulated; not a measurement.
{"film": "amorphous Ga–Zn oxide (Ga:Zn = 5:1)", "defect": "one added H", "method": "Plane-wave PAW DFT in VASP 6.6.1, with the potentials In_d, Ga_d_GW, Zn, O and H, at 450 eV, in a periodic amorphous cell of about 72 metal atoms, made self-consistent at the one k-point (¼, ¼, ¼). Each run begins with a rough one in PBEsol, which in a charged cell gives a BRMIX warning, as it starts from neutral atoms. Every run is a single point at a structure that r²SCAN relaxed in our DFT code, in a cell that a learned potential had quenched. A defect's structure is a minimum from a search about one site. It needn't be the lowest there, nor its charge the stable one. The cell has one defect for about 100 O, and a uniform background cancels any charge. Its O are matched to the perfect film's by the least movement, which also names any vacant site, and a distance from the defect is from the nearest of that site and its H. r²SCAN and LAK are meta-GGAs, and HSE06 is a screened hybrid. A shift is a core electron's binding energy, as XPS sees it, less its element's mean in the perfect cell. An initial-state shift has no hole, and is that of the depth of r²SCAN's 1s level, for the metals too. A shift with the hole comes from the cost in total energy of taking an electron from one atom's O 1s, In 3d, Ga 2p or Zn 2p shell and out of the cell, while the valence electrons relax, without spin, and the atoms and the other core electrons are held. That cost less the 1s level's depth is set against its mean over eight O, or two atoms of that metal, drawn at random from the perfect cell, and the difference is added to the initial-state shift. A defect's cell is aligned with the perfect one on the levels of the half of the atoms that lie furthest from the defect. The atoms described are any hydroxyl's O, the nearest metal to any H on metal and, where electrons are trapped, the nearby metal or pair of metals whose spheres gain most s electrons in r²SCAN. Beside an H, those must also match the metals that hold the electrons in our DFT code. If that leaves no O or no metal, the most changed one is added, which is that within 4 Å whose 1s level the defect moves most, up or down. In, Ga and Zn count as bonded to O within 2.65, 2.35 and 2.5 Å, and to H within 2.45, 2.2 and 2.25, and H to O within 1.3.", "film's_making": "The film is modelled by 8 cubic, periodic and stoichiometric cells of 174 atoms, with no surface and no hydrogen of their own. A learned potential cooled each from a melt, at 10 K/ps from 1,900 to 700 K, at no pressure. r²SCAN relaxed the cells to zero pressure, though a cube keeps a shear stress of about 1 GPa, and aged them: it put a vacancy (neutral, and +2) or a proton at each O, or a hydride beside each metal atom, relaxed, undid that and relaxed again, and kept any form that was over 0.04 eV lower with no O–O or metal–metal bond. A wider search can still find lower ones. A sputtered or ALD film isn't made so, and its structure may differ.", "known_errors": "An initial-state shift can have the wrong sign beside a defect: in our first 450 or so defects, r²SCAN's hole added 0.4 to 1.0 eV at a hydroxyl, and took 0.3 to 1.0 eV from a metal with trapped electrons, 0.2 ± 0.1 from a hydride's metal and 0.1 ± 0.2 from an O beside a vacancy. Beside a charged defect that was alone, with no free carriers, the shifts would be roughly 0.2 eV higher for each positive charge and lower for each negative one, which can be 100% of them, and that isn't added. The few drawn atoms leave the zero of the shifts with a hole unsure by about 0.04 eV, or 8% of a shift of 0.5 eV. In five defects' cells, a cutoff of 600 eV or four k-points moved r²SCAN's shifts by at most 0.01 eV, or 2% of their mean size. Between gases, such shifts were within about 5% of those of PySCF with all electrons, though each metal had only two or three gases. No larger cell was tried, and no second code has repeated a film.", "lab_check": "Against hydroxyls' measured O 1s shifts in eight crystalline hydroxides and oxyhydroxides, r²SCAN's were 14% (0.16 eV) off on average, mostly too small, which passes our bar of 25%. LAK's and HSE06's were 12% off. In amorphous InGaZnO₄, ZnGa₂O₄ and ZnAl₂O₄, seven separations of O 1s from a metal's line, less the same in that metal's own oxide, were 92% (0.23 eV) off in r²SCAN, which misses that bar, though the sources themselves scatter by 0.1 to 0.3 eV. The shifts of metal–metal bonds in GaSe and InSe had the right sign and were 33% too small, but are too few for a test. No shift at a vacancy or a hydride was checked.", "series": "XPS shifts: added H atoms in amorphous Ga–Zn oxide (Ga:Zn = 5:1)", "cell": {"name": "cell 5, site 145", "atoms_with_no_defect": "Ga60 Zn12 O102", "side_Å": 12.83, "film's_density_g/cm³": 5.2}, "charge": "+1", "hydrogen_is": "a hydroxyl", "atoms_within_4_Å_of_the_defect_or_described_below,_by_their_numbers_in_this_cell,_xyz_in_Å": "H 174: 0.00 0.00 0.00; O 86: 0.36 -0.90 -0.06; O 168: -1.94 0.78 -0.55; Ga 11: -0.99 -2.13 0.52; Ga 13: 1.80 -1.18 -1.26; O 152: -0.36 2.16 1.39; O 129: 0.59 2.23 -1.44; O 111: -1.44 -1.25 2.10; Ga 37: -1.15 1.71 -1.97; Ga 51: 0.89 2.91 0.29; O 112: 1.04 -0.66 -2.84; O 149: -2.22 -2.07 -0.92; Zn 65: -2.18 2.42 0.59; O 151: 3.24 -0.08 -0.88; Ga 22: -3.25 -0.46 -0.72; O 91: 0.82 0.27 3.33; Ga 54: -0.67 -1.44 -3.09; O 145: -1.60 0.14 -3.18; O 119: 2.59 2.40 0.74; Ga 56: 0.01 -1.43 3.40; O 97: -0.09 -3.67 0.45; Ga 49: 0.18 2.03 3.14; Ga 41: -2.99 -0.09 2.32; O 173: 2.76 -2.63 -0.72; Ga 35: 3.75 0.85 0.65", "atoms": [{"line": "O 1s of atom 86", "is": "a hydroxyl's O", "neighbours_(and_how_many_O_each_metal_has)": "Ga at 1.89 Å (4 O), Ga at 1.92 Å (4 O); H at 0.972 Å", "from_the_defect_Å": 0.97, "in_the_perfect_film": "Ga at 1.84 Å (4 O), Ga at 1.85 Å (4 O), Ga at 2.02 Å (4 O)", "moved_from_there_Å": 0.75, "initial-state_shift_in_r²SCAN_eV": 1.31, "of_which_the_change_from_the_perfect_film_eV": 1.33, "shift_with_the_hole_eV": {"r²SCAN": 2.06, "LAK": 2.21, "HSE06": 2.1}}, {"line": "Ga 2p of atom 54", "is": "the most changed metal within 4 Å", "neighbours": "O at 1.83, 1.86, 1.90 and 1.93 Å; nearest metal Ga at 2.95 Å", "from_the_defect_Å": 3.47, "in_the_perfect_film": "O at 1.84, 1.85, 1.91 and 2.02 Å; nearest metal Ga at 2.73 Å", "moved_from_there_Å": 0.48, "initial-state_shift_in_r²SCAN_eV": 0.76, "of_which_the_change_from_the_perfect_film_eV": 0.41, "shift_with_the_hole_eV": {"r²SCAN": 0.69, "LAK": 0.7, "HSE06": 0.74}}], "other_atoms_within_4_Å": {"columns": "the atom (and its neighbours), its distance from the defect in Å, its initial-state shift in r²SCAN, and the change in that from the perfect film, in eV", "rows": ["O 168 (Ga2Zn) 2.16 0.12 0.34", "Ga 11 (4 O) 2.41 0.55 0.29", "Ga 13 (4 O) 2.49 0.35 0.37", "O 152 (Ga2Zn) 2.60 -0.06 0.10", "O 129 (Ga3) 2.72 0.63 0.04", "O 111 (Ga3) 2.84 0.73 0.04", "Ga 37 (5 O) 2.85 0.28 0.15", "Ga 51 (4 O) 3.06 -0.05 -0.04", "O 112 (Ga3) 3.09 0.50 0.60", "O 149 (Ga3) 3.18 0.98 0.21", "Zn 65 (4 O) 3.31 0.28 0.14", "O 151 (Ga3) 3.35 0.08 -0.04", "Ga 22 (4 O) 3.36 0.21 0.17", "O 91 (Ga3) 3.44 0.60 0.00", "O 145 (Ga3) 3.56 0.24 0.13", "O 119 (Ga3) 3.61 0.12 -0.03", "Ga 56 (4 O) 3.69 0.40 0.01", "O 97 (Ga2Zn) 3.70 -0.16 0.08", "Ga 49 (4 O) 3.74 0.04 -0.01", "Ga 41 (4 O) 3.79 0.54 0.01", "O 173 (Ga3) 3.88 -0.09 0.02", "Ga 35 (5 O) 3.90 0.06 -0.04"]}, "initial-state_shifts_in_r²SCAN_of_the_cell's_101_O_other_than_a_hydroxyl's": {"mean_change_from_the_perfect_film_of_the_12_within_4_Å_eV": 0.12, "greatest_eV": {"here": 0.98, "at_the_same_sites_in_the_perfect_film": 0.77}, "number_over_+0.8_eV": {"here": 2, "at_the_same_sites_in_the_perfect_film": 0}}, "rough_addition_to_the_shifts_beside_the_defect_if_it_were_alone,_with_no_background_or_free_carriers,_as_a_point_charge_in_the_film's_calculated_static_permittivity_eV": 0.24, "mean_seconds_for_one_hole_on_16_vCPUs,_with_the_last_two_starting_from_r²SCAN's_orbitals": {"the start in PBEsol": 276, "r²SCAN": 309, "LAK": 312, "HSE06": 2987}, "run_times": ["r²SCAN ground state, with core levels and field gradients, in VASP, 2 runs (174 to 175 atoms): 486 to 496 s each on 16 vCPUs (Intel Xeon).", "single points with a core hole in r²SCAN, then LAK, then HSE06, in VASP, 2 runs (175 atoms): 3,718 to 4,052 s each on 16 vCPUs (AMD EPYC, Intel Xeon).", "LAK ground state, with core levels and field gradients, in VASP (175 atoms): 659 s on 16 vCPUs (AMD EPYC).", "HSE06 ground state, with core levels and field gradients, in VASP (175 atoms): 3,332 s on 16 vCPUs (AMD EPYC)."]}